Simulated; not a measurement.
{"material": "amorphous Ta₆₇Zr₃₃ oxide", "family": "optical oxide films and glasses", "design": {"base": "Ta", "second": "Zr", "second_percent": 33, "third": null, "third_percent": 0, "fourth": null, "fourth_percent": 0}, "nominal_atomic_percent": {"O": 70.01, "Ta": 20.09, "Zr": 9.9}, "method": "One cell of this glass, which learned potentials quenched from the melt and DFT then relaxed. One cell's values scatter about the glass's. Springs kept the hot anions from pairing. So fast a quench leaves more disorder than a real glass has, and the composition may really crystallise or unmix. VASP then calculated the cells in r²SCAN+rVV10 at one k-point, without spin. A cell counts as relaxed if no force is over 0.15 eV/Å. A learned potential proposes how the ions follow a strain or a field, and directions in which it slides are pinned. That can leave one cell's modulus a fifth too high. The moduli are Voigt's averages, an upper bound. Neighbours are counted within 1.32 times the cation's usual distance to its three nearest anions, and their means are over the cations. The mean bond length averages each kind of bond's median. The formation energy is from the elements' crystals and molecules, whose runs had their own cutoff and k-meshes, with no correction. The electrons' responses are plain r²SCAN's. The spectrum is of independent electrons on a finer mesh, with the empty bands raised by HSE06's shift. Tauc's line is fitted where α is 30,000 to 200,000 per cm, and no gap is given where it ends well below the cells' lowest transitions. The index is at 633 nm, from ε∞ in a finite field, with that spectrum's dispersion.", "check_against_measurements": {"summary": "Against measurements on dense films and bulk glasses of oxides and oxynitrides, this method's mean error, and its root-mean-square error in a change, were: density 1% low and 5% (45 cases); Young's modulus 18% low and 21% (29 cases); index 1% high and 3% (34 cases); dielectric constant κ 3% low and 37% (76 cases); Tauc gap 13% low and 23% (31 cases, and 1 with no value). Over amorphous materials of all sorts, they were 1% high and 2% for 50 bond lengths, and 1% high and 13% for 53 coordination numbers. No formation energy or thermal conductivity was compared.", "properties": {"density": {"bar": "met", "least_change_taken_as_resolved": "12%"}, "Young's modulus": {"bar": "missed, with an error in a change of 21% (23% among films), against a bar of 11% and 64% for predicting no change", "least_change_taken_as_resolved": "26%"}, "refractive index": {"bar": "missed, with an error in a change of 4.1% among films, against a bar of 3.5% and 19% for predicting no change", "least_change_taken_as_resolved": "7%"}, "dielectric constant κ": {"bar": "missed, with an error in a change of 37% (45% among films), against a bar of 15% and 90% for predicting no change", "least_change_taken_as_resolved": "57%"}, "Tauc gap": {"bar": "missed, with an error in a change of 23%, against a bar of 9% and 39% for predicting no change", "least_change_taken_as_resolved": "26%"}, "mean bond length": {"bar": "missed, with an error in a change of 2.7% among films, against a bar of 2% and 22% for predicting no change", "least_change_taken_as_resolved": "4%"}, "mean coordination number": {"bar": "missed, with an error in a change of 13% (15% among films), against a bar of 10% and 69% for predicting no change", "least_change_taken_as_resolved": "17%"}}}, "known_limit": "In the comparison with measurements, five of nine films with much La or Zr had a calculated κ of 1.6 to 1.8 times the measured one, though two of LaLuO₃ had a third too little. So a rise in κ that comes from adding either may not be real.", "atoms_in_the_cell": {"O": 70, "Ta": 20, "Zr": 10}, "density_g_per_cm3": 7.178, "youngs_modulus_gpa": 95.584, "mean_coordination": 5.967, "mean_bond_length_angstrom": 2.02, "formation_energy_ev_per_atom": -3.211, "static_dielectric_constant": 19.163, "refractive_index": 2.154, "tauc_gap_ev": 4.803, "bulk_modulus_gpa": 82.692, "shear_modulus_gpa": 36.556, "electronic_dielectric_constant": 4.459, "hse06_gap_between_levels_at_gamma_ev": 4.905, "failures": [], "structure_from_the_learned_potential": {"cubic_cell_side_angstrom": 10.986, "positions_angstrom": {"O": [[3.449, 8.028, 8.734], [3.994, 9.821, 1.454], [8.499, 1.764, 4.274], [3.835, 1.751, 1.522], [5.216, 3.041, 10.332], [8.136, 4.528, 3.586], [7.245, 3.032, 8.068], [6.247, 1.571, 2.639], [8.492, 5.542, 1.241], [4.108, 7.184, 2.829], [2.627, 2.064, 3.779], [6.337, 6.405, 4.468], [9.198, 7.154, 3.517], [1.612, 6.276, 7.955], [0.331, 0.259, 8.576], [8.53, 10.072, 8.572], [7.096, 7.57, 2.269], [10.974, 4.426, 4.289], [0.372, 4.757, 10.023], [8.248, 4.867, 9.94], [2.694, 4.64, 4.016], [5.114, 6.118, 9.271], [8.425, 10.318, 3.992], [10.762, 6.878, 0.407], [5.811, 5.592, 0.669], [10.253, 4.261, 7.596], [10.167, 6.928, 6.148], [3.363, 10.446, 4.674], [2.334, 1.106, 6.31], [2.251, 6.621, 10.65], [3.189, 0.709, 9.741], [8.355, 8.064, 10.905], [5.687, 10.203, 6.635], [0.37, 10.21, 4.977], [5.816, 9.339, 3.585], [3.412, 10.316, 7.625], [8.354, 2.62, 1.318], [9.575, 9.453, 6.407], [9.597, 10.68, 10.638], [9.96, 0.708, 2.221], [7.579, 7.935, 6.082], [7.619, 1.008, 9.792], [9.679, 2.627, 9.8], [7.418, 10.538, 1.397], [5.09, 5.077, 6.881], [4.583, 1.709, 7.542], [1.229, 9.445, 10.818], [5.838, 8.384, 0.174], [1.598, 2.598, 8.657], [10.833, 4.133, 1.403], [3.233, 6.512, 5.826], [0.987, 1.066, 0.4], [1.426, 7.823, 4.591], [2.745, 4.323, 0.866], [1.574, 10.673, 2.453], [1.194, 8.778, 7.526], [0.322, 1.7, 4.743], [1.702, 3.921, 6.458], [10.166, 9.016, 1.901], [7.671, 6.324, 8.111], [5.199, 4.131, 2.898], [6.809, 8.444, 8.839], [7.986, 4.946, 6.189], [5.542, 10.586, 9.445], [5.182, 7.59, 7.042], [9.252, 1.25, 7.153], [3.158, 4.646, 8.781], [1.442, 6.31, 2.502], [4.975, 1.74, 4.882], [10.097, 7.773, 8.773]], "Ta": [[0.29, 8.453, 5.994], [4.662, 2.388, 3.085], [6.423, 6.225, 6.328], [8.439, 4.418, 8.067], [4.922, 9.235, 8.18], [9.309, 7.428, 1.437], [9.468, 0.897, 8.993], [8.645, 8.355, 7.784], [1.439, 3.38, 4.764], [1.774, 0.295, 4.19], [9.324, 3.848, 0.376], [4.342, 0.475, 6.109], [2.704, 6.539, 3.977], [3.651, 6.29, 7.729], [2.065, 0.858, 8.236], [10.924, 10.599, 0.981], [8.098, 0.989, 2.572], [1.257, 5.464, 0.833], [1.114, 4.425, 8.345], [5.187, 8.554, 2.005]], "Zr": [[4.247, 4.71, 10.585], [6.813, 6.68, 10.211], [9.406, 5.503, 4.715], [7.346, 9.958, 10.457], [2.842, 0.321, 0.654], [6.745, 5.441, 2.612], [7.57, 8.537, 4.117], [5.874, 1.783, 9.047], [9.618, 0.51, 5.315], [1.118, 7.926, 9.52]]}}, "structure_relaxed_by_dft": {"cubic_cell_side_angstrom": 10.934, "positions_angstrom": {"O": [[3.395, 7.98, 8.717], [3.973, 9.739, 1.438], [8.399, 1.769, 4.208], [3.831, 1.665, 1.505], [5.14, 3.076, 10.364], [8.159, 4.491, 3.587], [7.014, 3.059, 8.122], [6.287, 1.721, 2.467], [8.527, 5.499, 1.259], [4.123, 7.159, 2.829], [2.653, 2.073, 3.766], [6.342, 6.324, 4.464], [9.208, 7.122, 3.551], [1.561, 6.259, 7.955], [0.26, 0.296, 8.483], [8.511, 9.995, 8.515], [7.114, 7.531, 2.29], [0.051, 4.475, 4.363], [0.252, 4.632, 10.037], [8.2, 4.9, 9.926], [2.723, 4.636, 4.014], [5.087, 6.08, 9.23], [8.402, 10.279, 3.907], [10.761, 6.844, 0.405], [5.804, 5.596, 0.694], [10.227, 4.303, 7.457], [9.989, 6.988, 6.253], [3.315, 10.364, 4.669], [2.318, 1.126, 6.26], [2.286, 6.49, 10.601], [3.272, 0.871, 9.633], [8.348, 8.019, 10.882], [5.687, 10.126, 6.618], [0.365, 10.174, 4.926], [5.822, 9.304, 3.6], [3.41, 10.267, 7.593], [8.441, 2.553, 1.189], [9.475, 9.452, 6.324], [9.521, 10.728, 10.597], [9.977, 0.724, 2.254], [7.495, 7.863, 6.082], [7.492, 0.982, 9.686], [9.442, 2.747, 9.492], [7.331, 10.469, 1.393], [5.011, 5.004, 6.832], [4.573, 1.734, 7.427], [1.308, 9.451, 10.741], [5.836, 8.325, 0.168], [1.522, 2.571, 8.574], [10.806, 4.098, 1.495], [3.193, 6.516, 5.829], [1.018, 1.096, 0.313], [1.348, 7.741, 4.593], [2.728, 4.242, 0.971], [1.592, 10.653, 2.386], [1.178, 8.811, 7.497], [0.325, 1.725, 4.704], [1.789, 3.954, 6.478], [10.185, 8.991, 1.861], [7.659, 6.228, 8.068], [5.149, 4.158, 2.895], [6.804, 8.374, 8.785], [7.922, 4.796, 6.201], [5.455, 10.451, 9.474], [5.155, 7.501, 7.043], [9.087, 1.296, 7.047], [3.112, 4.603, 8.781], [1.446, 6.317, 2.503], [5.047, 1.621, 4.756], [10.077, 7.754, 8.794]], "Ta": [[0.261, 8.453, 5.975], [4.658, 2.39, 3.027], [6.405, 6.11, 6.329], [8.394, 4.257, 8.106], [4.898, 9.14, 8.147], [9.307, 7.393, 1.464], [9.33, 0.89, 8.865], [8.635, 8.249, 7.722], [1.481, 3.378, 4.794], [1.767, 0.314, 4.135], [9.364, 3.886, 0.323], [4.361, 0.447, 6.056], [2.704, 6.529, 3.974], [3.619, 6.217, 7.709], [2.036, 0.838, 8.164], [10.882, 10.605, 0.957], [8.072, 1.001, 2.494], [1.252, 5.392, 0.889], [1.05, 4.401, 8.311], [5.21, 8.523, 2.002]], "Zr": [[4.179, 4.75, 10.599], [6.804, 6.633, 10.151], [9.356, 5.452, 4.787], [7.318, 9.885, 10.398], [2.852, 0.276, 0.562], [6.743, 5.395, 2.612], [7.57, 8.495, 4.145], [5.669, 1.735, 9.09], [9.552, 0.531, 5.234], [1.15, 7.873, 9.491]]}}, "run_times": ["melt and quench on the learned potential PET-MAD-S 1.6 (with VASP's single points, to correct its pressure), 6 runs (97 to 100 atoms): 3,324 to 7,457 s each on 4 vCPUs (AMD EPYC, Intel Xeon).", "r²SCAN+rVV10 relaxation in VASP, 6 runs (97 to 100 atoms): 479 to 2,809 s each on 16 vCPUs (AMD EPYC, Intel Xeon).", "r²SCAN response to a field in VASP, 4 runs (100 atoms): 1,659 to 3,192 s each on 16 vCPUs (AMD EPYC).", "r²SCAN+rVV10 force constants in VASP, 4 runs (100 atoms): 676 to 943 s each on 16 vCPUs (AMD EPYC).", "r²SCAN+rVV10 elastic constants in VASP, 6 runs (97 to 100 atoms): 937 to 1,542 s each on 16 vCPUs (AMD EPYC, Intel Xeon).", "HSE06 levels in VASP, 4 runs (100 atoms): 219 to 404 s each on 16 vCPUs (AMD EPYC).", "r²SCAN optical spectrum in VASP, 4 runs (100 atoms): 920 to 1,114 s each on 16 vCPUs (AMD EPYC)."]}